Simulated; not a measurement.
{"formula": "EuCrO3", "space_group": "Pnma", "property": "Bader charges", "method": {"name": "r²SCAN+U (U = 1 eV on Cr), with Bader's analysis of the density", "program": "our DFT code", "known_error": "In our tests on over 100 crystals, our DFT code's and VASP's mean charges of an element differed by 0.01 e in the median, and by about 0.3 e at most, in perchlorates, where our DFT code's match a calculation with all the electrons."}, "notes": ["Sites are numbered by element in the order of the structure's list, and are given only where an element's atoms differ by 0.05 e or more.", "A range is over the atoms of one site, which the magnetic order or its distortion makes unlike.", "A Bader charge is not an oxidation state: in a salt it's usually smaller, and in an alloy it also counts how the atoms share the space.", "Our own script averages the atoms' charges, and gives any maximum of the density on a bond between two like atoms of a non-metal or metalloid to those atoms.", "Electrons between the atoms, as in an electride, count as an atom's unless the density has a maximum there.", "The remaining notes are on the crystal's structure and ground state.", "r²SCAN can make the volume of a compound of divalent Eu 5% too small. It also binds trivalent Eu too weakly, by about 0.6 eV for each Eu atom beyond its usual error, in our test against measurement.", "r²SCAN+U can choose the wrong magnetic order, or give one to a crystal that really has none."], "caution": "The crystal's structure or ground state is in some doubt; see the notes after the results.", "structure": {"cell": {"a": 5.429, "b": 7.678, "c": 5.376}, "sites": [["Eu", "4c", 0.0394, 0.25, 0.496], ["Cr", "4a", 0, 0, 0], ["O", "4c", 0.4822, 0.25, 0.5751], ["O", "8d", 0.2006, 0.5377, 0.6999]], "relaxed_in": "r²SCAN+U (U = 1 eV on Cr)", "starting_structure": "a calculated one from the Materials Project"}, "values": {"mean_charges_e": {"Eu": 2.03, "Cr": 1.89, "O": -1.3}, "charges_of_unlike_sites_e": {"Cr": {"from": 1.86, "to": 1.92}}, "mean_basin_volumes_Å3": {"Eu": 14.6, "Cr": 7.2, "O": 11.4}}, "ground_state": {"method": "r²SCAN+U", "program": "our DFT code", "energy_above_hull_meV_per_atom": 0, "magnetic_order": "ferrimagnetic", "kind_of_order_is_decided_in_this_method": false}, "notes_on_the_results": {"notes": ["The remaining notes are on the crystal's structure and ground state.", "Its Eu has a moment of about 6 μB, which marks it as trivalent, or nearly so. The real trivalent ion has no moment in its ground state, since its orbital moment, which is left out here, cancels its spin. r²SCAN+U also puts its one empty majority-spin 4f level at or just above the Fermi level, which closes any real gap or makes it far too narrow.", "The magnetic order is undecided, since the lowest states are too close to rank with confidence.", "In its magnetic order, a distortion shifts atoms by up to 0.01 Å, which is averaged out in the structure that is given.", "r²SCAN puts europium's filled 4f states too high, which often closes a gap, and then makes its magnetic order unreliable. In that functional the crystal's electrons nearly fill whole bands, so the real one may well be a semiconductor."]}, "run_times": {"this_property": ["Our DFT code, r²SCAN+U single point with Bader charges (20 atoms, 392 k-points, spin-polarised): 3.0 min on 16 vCPUs (AMD EPYC)."]}}